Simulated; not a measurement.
{"formula": "Au(HF2)F4", "space_group": "C2", "property": "spin–orbit splittings at the band edges", "method": {"name": "r²SCAN with spin–orbit coupling", "program": "dft", "known_error": "In our tests on 11 semiconductors with no atom heavier than tellurium, r²SCAN's split-off energies were typically 5% under the measured ones (in Carrier and Wei, arXiv:cond-mat/0403409), while its gaps are usually too narrow, and its spin splittings have had only one test against measurement (Sakano et al., arXiv:1205.3005)."}, "notes": ["The bands, and so the gap, were made self-consistent with spin–orbit coupling, with no atom moved.", "Coordinates of k are in the reciprocal axes of the conventional cell.", "The remaining notes are on the crystal's structure and ground state.", "In our tests on compounds of Rh, Ir, Pd, Pt or Au with oxygen or a halogen, the gap in r²SCAN+rVV10 was typically 30 to 50% narrower than HSE06's, which may itself be too wide."], "values": {"r²SCAN_gap_without_the_coupling_eV": 1.94, "r²SCAN_gap_with_the_coupling_eV": 1.96, "valence_top_at": "near k = (0.42, 0, −0.33)", "conduction_bottom_at": "near k = (0.08, 1, −0.48)", "valence_spin_splitting_meV": 77, "conduction_spin_splitting_meV": 3, "conduction_spin_splitting_coefficient_α_eV_Å": "under 0.05"}, "structure": {"cell": {"a": 4.875, "b": 8.382, "c": 4.59, "beta": 96.66}, "sites": [["Au", "2a", 0, 0, 0], ["H", "2b", 0, 0.8367, 0.5], ["F", "4c", 0.1216, 0.8353, 0.7311], ["F", "4c", 0.1269, 0.1582, 0.7616], ["F", "4c", 0.157, 0.4975, 0.7551]], "relaxed_in": "r²SCAN+rVV10", "starting_structure": "a guess, made by putting other elements into another crystal's structure, and relaxing or resizing it with learned potentials"}, "ground_state": {"method": "r²SCAN+rVV10", "program": "dft", "energy_above_hull_meV_per_atom": 0, "magnetic_order": "none"}, "notes_on_the_results": {"notes": ["Without the coupling, neither edge is a threefold level that lies clear of the other bands, so no split-off energy is given.", "Spins at the valence edge: the band's two branches lie 77 meV apart, with their spins along [3 0 2]. The edge is a valley away from the k-points at which time reversal makes them meet, so it has no linear coefficient. Of such points the band comes nearest to the edge at the zone-boundary point k = (0.5, 0.5, 0), 20 meV lower, near which its branches part by 2αk, with α of 0.09 eV Å roughly along [2 1 1], under 0.05 roughly along [0 1 −3], and next to nothing at right angles to both.", "Spins at the conduction edge: the band's two branches lie 3.5 meV apart. The edge lies 0.115 Å⁻¹ from the zone-boundary point k = (0, 1, 0.5), where time reversal makes them meet, and under 1 meV lower than the band there. Near that point they have no splitting that is linear in k, or one with a coefficient under 0.05 eV Å. The fit gives about 0.034, which is too small to be resolved here.", "The remaining notes are on the crystal's structure and ground state.", "The crystal's relaxation began in space group P1 with 8 atoms in the primitive cell, and ended within 0.03 Å of the higher symmetry of space group C2."]}, "run_times": {"this_property": ["r²SCAN single point (8 atoms, 120 k-points): 14 s on 4 vCPUs (Intel Xeon).", "r²SCAN single point (8 atoms, 448 k-points): 14 s on 16 vCPUs (Intel Xeon).", "r²SCAN single point with band energies (8 atoms, 120 k-points, bands at 355 k-points): 13 s on 16 vCPUs (Intel Xeon).", "r²SCAN single point with band energies (8 atoms, 120 k-points, bands at 82 k-points): 20 s on 4 vCPUs (Intel Xeon).", "r²SCAN+SOC single point with band energies (8 atoms, 120 k-points, with a search for the band edges over many further k-points): 37 s on 16 vCPUs (Intel Xeon).", "Together these used 19 vCPU-minutes."]}}